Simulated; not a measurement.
{"formula": "K2CeBiS4", "space_group": "P2/m", "property": "magnetic ground state among collinear orders", "method": {"name": "r²SCAN+rVV10", "program": "dft", "known_error": "On compounds of Ce, Yb and the actinides in our tests, it told rightly whether a magnet has a net moment or is an antiferromagnet in 29 of 41, and gave moments to 30 of 43 that have no magnetic order. Its competing phases and elements may have used any of our builds. Put on one zero, their energies agreed within 0.13 meV per atom in nine of ten, but about one magnetic run in fifty ended in another state."}, "notes": ["The moments are spins alone, and a site's is that within a sphere whose radius is about 0.4 of its atom's shortest bond.", "The values with spin–orbit coupling rest on a further run, with no atom moved and the spins started along c. All the others leave it out. A small change in Ce's spin doesn't show that the coupling matters little.", "r²SCAN leaves the 4f electron of trivalent Ce at the Fermi level, which can make an insulator a metal. A partly filled 4f shell has several states in r²SCAN, and a calculation can end in one that is up to 0.1 eV per atom above the lowest.", "The ground state's two gaps alone don't show whether spin–orbit coupling has inverted the bands.", "Beside the open 4f shell of trivalent Ce, Eu or Yb, the gap in r²SCAN+rVV10 usually opens at the 4f levels, and was 4 to 8 times too narrow in our tests on five oxides.", "With spin–orbit coupling a gap in r²SCAN+rVV10 is usually too narrow, unless the bands are inverted, so it needn't be nearer the real one than the gap without.", "The moment on Ce is the spin alone, without the orbital moment, which opposes the spin and is usually larger."], "caution": "Some of these results are doubtful; see the notes after them.", "structure": {"cell": {"a": 7.215, "b": 4.167, "c": 7.671, "beta": 108.25}, "sites": [["K", "1a", 0, 0, 0], ["K", "1e", 0.5, 0.5, 0], ["Ce", "1f", 0, 0.5, 0.5], ["Bi", "1g", 0.5, 0, 0.5], ["S", "2m", 0.239, 0, 0.7116], ["S", "2n", 0.2637, 0.5, 0.2875]], "relaxed_in": "r²SCAN+rVV10", "starting_structure": "a calculated one from the Alexandria database"}, "values": {"magnetic_order": "ferromagnetic", "kind_of_order_is_decided_in_this_method": false, "net_moment_μB_per_formula_unit": 1.0, "magnetisation_T": 0.053, "site_moments_μB": {"Ce": 1.0}, "with_spin_orbit": {"sizes_of_spin_moments_μB": {"Ce": 0.98}, "net_spin_moment_μB_per_formula_unit": 0.99}, "without_it_on_the_same_k_points": {"sizes_of_spin_moments_μB": {"Ce": 0.99}, "net_spin_moment_μB_per_formula_unit": 1.0}, "list_of_orders": [{"order": "spins opposed in half of the Ce–Ce pairs at 4.17 Å, none at 7.21 Å and half at 7.67 Å", "energy_meV_per_magnetic_atom": -0.7}, {"order": "spins opposed in all of the Ce–Ce pairs at 4.17 Å, all at 7.21 Å and all at 7.67 Å", "energy_meV_per_magnetic_atom": -0.6}, {"order": "spins opposed in all of the Ce–Ce pairs at 4.17 Å, all at 7.21 Å and none at 7.67 Å", "energy_meV_per_magnetic_atom": -0.5}, {"order": "spins opposed in all of the Ce–Ce pairs at 4.17 Å, none at 7.21 Å and all at 7.67 Å", "energy_meV_per_magnetic_atom": -0.5}, {"order": "parallel spins", "energy_meV_per_magnetic_atom": 0}]}, "ground_state": {"method": "r²SCAN+rVV10", "program": "dft", "energy_above_hull_meV_per_atom": 1}, "notes_on_the_results": {"notes": ["By their coarse meshes of k-points, the list's energies can be several meV off.", "The lowest orders that were compared lie within 1 meV per magnetic atom of each other, so in this method the crystal would order only below about 10 K, if at all, unless other pairs of spins couple more strongly.", "The magnetic order is undecided, since the lowest states are too close to rank with confidence. One of them has opposed spins and no net moment, and the values are for another.", "No state is clearly lower than this one, of those found from 13 collinear starts. The list's distances and energies, per Ce, are from rougher runs with fewer k-points, on the structure relaxed from parallel spins. With the full k-points, and relaxed only where that promised a gain, the best other state (spins opposed in all of the pairs at 4.17 Å, all at 7.21 Å and all at 7.67 Å) lies 0.2 meV per Ce lower. That is so slight that parallel spins are shown by convention. The gap depends on the order: in r²SCAN+rVV10 and on the same k-points, another state, with opposed spins and no net moment, has a gap that is 0.05 eV wider. The list leaves out further states, from −0.5 up."]}}